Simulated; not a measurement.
{"series": "Ions by the loss of Cl from MCl2(NHMe), in the gas", "what_changes": "the central atom, M", "about": "These values are gathered from the members' own records, and the series may have further members that aren't given here. A pair of members is compared in the methods that have both. The methods disagree on it if two put it in opposite orders, each by more than any stated margin, and it's otherwise too close to tell if one is within that margin. Signs are counted likewise. A percentage is null where the mean size is within the margin. Agreement between methods doesn't show that they're right.", "quantities": [{"quantity": "the threshold at 0 K of dissociative attachment, with the electron on what is lost, in eV", "methods_and_checks": ["A threshold is the least energy that an electron has to bring for the parts at rest, with no barrier or resonance calculated, and a negative one means that the step gives out energy. Single points in PySCF, in a triple-zeta basis with diffuse functions (quadruple zeta for CCSD(T)), on ωB97X-D3(BJ) structures, with a shared spin–orbit shift and, unless the value is vertical, zero-point energy. A member may never have been made. Each ion has the lowest form that any start reached. Other isomers weren't searched for, and may lie lower. Thresholds of attachment aren't checked against measurements."], "members": [{"member": "e⁻ + ScCl2(NHMe) → ScCl(NHMe) + Cl⁻", "ωB97M-V": 1.8, "PBE0-D3(BJ)": 1.81, "r²SCAN-D4": 1.88, "B2GP-PLYP-D3(BJ)": 1.9, "CCSD(T)": 1.91}, {"member": "e⁻ + YCl2(NHMe) → YCl(NHMe) + Cl⁻", "ωB97M-V": 1.88, "PBE0-D3(BJ)": 1.8, "r²SCAN-D4": 1.83, "B2GP-PLYP-D3(BJ)": 1.84, "CCSD(T)": 1.86}, {"member": "e⁻ + LaCl2(NHMe) → LaCl(NHMe) + Cl⁻", "ωB97M-V": 1.92, "PBE0-D3(BJ)": 1.82, "r²SCAN-D4": 1.8, "B2GP-PLYP-D3(BJ)": 1.85, "CCSD(T)": 1.83}, {"member": "e⁻ + BCl2(NHMe) → BCl(NHMe) + Cl⁻", "ωB97M-V": 1.69, "PBE0-D3(BJ)": 1.59, "r²SCAN-D4": 1.47, "B2GP-PLYP-D3(BJ)": 1.61, "CCSD(T)": 1.63}, {"member": "e⁻ + AlCl2(NHMe) → AlCl(NHMe) + Cl⁻", "ωB97M-V": 1.6, "PBE0-D3(BJ)": 1.44, "r²SCAN-D4": 1.43, "B2GP-PLYP-D3(BJ)": 1.53, "CCSD(T)": 1.58}, {"member": "e⁻ + PCl2(NHMe) → PCl(NHMe) + Cl⁻", "ωB97M-V": -0.01, "PBE0-D3(BJ)": -0.03, "r²SCAN-D4": -0.11, "B2GP-PLYP-D3(BJ)": -0.07, "CCSD(T)": -0.03}, {"member": "e⁻ + AsCl2(NHMe) → AsCl(NHMe) + Cl⁻", "ωB97M-V": -0.25, "PBE0-D3(BJ)": -0.19, "r²SCAN-D4": -0.24, "B2GP-PLYP-D3(BJ)": -0.22, "CCSD(T)": -0.2}, {"member": "e⁻ + SbCl2(NHMe) → SbCl(NHMe) + Cl⁻", "ωB97M-V": -0.09, "PBE0-D3(BJ)": -0.03, "r²SCAN-D4": -0.06, "B2GP-PLYP-D3(BJ)": -0.04, "CCSD(T)": -0.02}], "agreement": {"margin": 0.05, "all methods": {"on_each_member's_sign": {"agree": 6, "disagree": 0, "too_close_to_tell": 2}, "on_each_pair's_order": {"agree": 23, "disagree": 2, "too_close_to_tell": 3}}, "PBE0-D3(BJ) against ωB97M-V": {"on_each_member's_sign": {"agree": 6, "disagree": 0, "too_close_to_tell": 2}, "on_each_pair's_order": {"agree": 24, "disagree": 0, "too_close_to_tell": 4}, "mean_difference": -0.0412, "mean_absolute_difference_as_percent_of_the_mean_size": 6.4, "mean_absolute_difference_in_changes_between_members_as_percent_of_their_mean_size": 8.9}, "r²SCAN-D4 against ωB97M-V": {"on_each_member's_sign": {"agree": 7, "disagree": 0, "too_close_to_tell": 1}, "on_each_pair's_order": {"agree": 23, "disagree": 1, "too_close_to_tell": 4}, "mean_difference": -0.0675, "mean_absolute_difference_as_percent_of_the_mean_size": 8.4, "mean_absolute_difference_in_changes_between_members_as_percent_of_their_mean_size": 11.6}, "B2GP-PLYP-D3(BJ) against ωB97M-V": {"on_each_member's_sign": {"agree": 6, "disagree": 0, "too_close_to_tell": 2}, "on_each_pair's_order": {"agree": 24, "disagree": 1, "too_close_to_tell": 3}, "mean_difference": -0.0175, "mean_absolute_difference_as_percent_of_the_mean_size": 5.4, "mean_absolute_difference_in_changes_between_members_as_percent_of_their_mean_size": 7.1}, "CCSD(T) against ωB97M-V": {"on_each_member's_sign": {"agree": 6, "disagree": 0, "too_close_to_tell": 2}, "on_each_pair's_order": {"agree": 23, "disagree": 1, "too_close_to_tell": 4}, "mean_difference": 0.0025, "mean_absolute_difference_as_percent_of_the_mean_size": 4.8, "mean_absolute_difference_in_changes_between_members_as_percent_of_their_mean_size": 7.4}}}, {"quantity": "the threshold at 0 K of dissociative ionisation, in eV", "methods_and_checks": ["A threshold is the least energy that an electron has to bring for the parts at rest, with no barrier or resonance calculated, and a negative one means that the step gives out energy. Single points in PySCF, in a triple-zeta basis with diffuse functions (quadruple zeta for CCSD(T)), on ωB97X-D3(BJ) structures, with a shared spin–orbit shift and, unless the value is vertical, zero-point energy. A member may never have been made. Each ion has the lowest form that any start reached. Other isomers weren't searched for, and may lie lower. The check that follows covers only the members that are marked as within it. On 16 measured thresholds of dissociative ionisation (of halomethanes, three hydrides and three carbonyls), ωB97M-V is off by a mean of 0.25 eV (2.1%), which passes the limit of 3% that was set beforehand, as do its trends."], "members": [{"member": "e⁻ + ScCl2(NHMe) → ScCl(NHMe)⁺ + Cl + 2 e⁻", "ωB97M-V": 11.54, "PBE0-D3(BJ)": 11.48, "r²SCAN-D4": 11.48, "B2GP-PLYP-D3(BJ)": 11.59, "CCSD(T)": 11.65}, {"member": "e⁻ + YCl2(NHMe) → YCl(NHMe)⁺ + Cl + 2 e⁻", "ωB97M-V": 11.31, "PBE0-D3(BJ)": 11.2, "r²SCAN-D4": 11.22, "B2GP-PLYP-D3(BJ)": 11.27, "CCSD(T)": 11.33}, {"member": "e⁻ + LaCl2(NHMe) → LaCl(NHMe)⁺ + Cl + 2 e⁻", "ωB97M-V": 10.69, "PBE0-D3(BJ)": 10.6, "r²SCAN-D4": 10.61, "B2GP-PLYP-D3(BJ)": 10.65, "CCSD(T)": 10.62}, {"member": "e⁻ + BCl2(NHMe) → BCl(NHMe)⁺ + Cl + 2 e⁻", "ωB97M-V": 11.75, "PBE0-D3(BJ)": 11.81, "r²SCAN-D4": 11.79, "B2GP-PLYP-D3(BJ)": 11.68, "CCSD(T)": 11.79}, {"member": "e⁻ + AlCl2(NHMe) → AlCl(NHMe)⁺ + Cl + 2 e⁻", "ωB97M-V": 12.25, "PBE0-D3(BJ)": 12.24, "r²SCAN-D4": 12.33, "B2GP-PLYP-D3(BJ)": 12.19, "CCSD(T)": 12.29}, {"member": "e⁻ + PCl2(NHMe) → PCl(NHMe)⁺ + Cl + 2 e⁻", "ωB97M-V": 10.37, "PBE0-D3(BJ)": 10.44, "r²SCAN-D4": 10.41, "B2GP-PLYP-D3(BJ)": 10.27, "CCSD(T)": 10.32}, {"member": "e⁻ + AsCl2(NHMe) → AsCl(NHMe)⁺ + Cl + 2 e⁻", "ωB97M-V": 10.39, "PBE0-D3(BJ)": 10.41, "r²SCAN-D4": 10.39, "B2GP-PLYP-D3(BJ)": 10.28, "CCSD(T)": 10.32}, {"member": "e⁻ + SbCl2(NHMe) → SbCl(NHMe)⁺ + Cl + 2 e⁻", "ωB97M-V": 10.55, "PBE0-D3(BJ)": 10.51, "r²SCAN-D4": 10.5, "B2GP-PLYP-D3(BJ)": 10.4, "CCSD(T)": 10.46}], "agreement": {"margin": 0.05, "all methods": {"on_each_member's_sign": {"agree": 8, "disagree": 0}, "on_each_pair's_order": {"agree": 27, "disagree": 0, "too_close_to_tell": 1}}, "PBE0-D3(BJ) against ωB97M-V": {"on_each_member's_sign": {"agree": 8, "disagree": 0}, "on_each_pair's_order": {"agree": 27, "disagree": 0, "too_close_to_tell": 1}, "mean_difference": -0.02, "mean_absolute_difference_as_percent_of_the_mean_size": 0.5, "mean_absolute_difference_in_changes_between_members_as_percent_of_their_mean_size": 9.7}, "r²SCAN-D4 against ωB97M-V": {"on_each_member's_sign": {"agree": 8, "disagree": 0}, "on_each_pair's_order": {"agree": 27, "disagree": 0, "too_close_to_tell": 1}, "mean_difference": -0.015, "mean_absolute_difference_as_percent_of_the_mean_size": 0.5, "mean_absolute_difference_in_changes_between_members_as_percent_of_their_mean_size": 9.1}, "B2GP-PLYP-D3(BJ) against ωB97M-V": {"on_each_member's_sign": {"agree": 8, "disagree": 0}, "on_each_pair's_order": {"agree": 27, "disagree": 0, "too_close_to_tell": 1}, "mean_difference": -0.065, "mean_absolute_difference_as_percent_of_the_mean_size": 0.7, "mean_absolute_difference_in_changes_between_members_as_percent_of_their_mean_size": 8.2}, "CCSD(T) against ωB97M-V": {"on_each_member's_sign": {"agree": 8, "disagree": 0}, "on_each_pair's_order": {"agree": 27, "disagree": 0, "too_close_to_tell": 1}, "mean_difference": -0.00875, "mean_absolute_difference_as_percent_of_the_mean_size": 0.6, "mean_absolute_difference_in_changes_between_members_as_percent_of_their_mean_size": 10.0}}}, {"quantity": "the threshold at 0 K of dissociative attachment, with the electron on what remains, in eV", "methods_and_checks": ["A threshold is the least energy that an electron has to bring for the parts at rest, with no barrier or resonance calculated, and a negative one means that the step gives out energy. Single points in PySCF, in a triple-zeta basis with diffuse functions (quadruple zeta for CCSD(T)), on ωB97X-D3(BJ) structures, with a shared spin–orbit shift and, unless the value is vertical, zero-point energy. A member may never have been made. Each ion has the lowest form that any start reached. Other isomers weren't searched for, and may lie lower. Thresholds of attachment aren't checked against measurements."], "members": [{"member": "e⁻ + ScCl2(NHMe) → ScCl(NHMe)⁻ + Cl", "ωB97M-V": 4.35, "PBE0-D3(BJ)": 4.44, "r²SCAN-D4": 4.66, "B2GP-PLYP-D3(BJ)": 4.4, "CCSD(T)": 4.25}, {"member": "e⁻ + YCl2(NHMe) → YCl(NHMe)⁻ + Cl", "ωB97M-V": 4.36, "PBE0-D3(BJ)": 4.34, "r²SCAN-D4": 4.53, "B2GP-PLYP-D3(BJ)": 4.28, "CCSD(T)": 4.13}, {"member": "e⁻ + LaCl2(NHMe) → LaCl(NHMe)⁻ + Cl", "ωB97M-V": 4.58, "PBE0-D3(BJ)": 4.52, "r²SCAN-D4": 4.69, "B2GP-PLYP-D3(BJ)": 4.45, "CCSD(T)": 4.26}, {"member": "e⁻ + BCl2(NHMe) → BCl(NHMe)⁻ + Cl", "ωB97M-V": 4.5, "PBE0-D3(BJ)": 4.59, "r²SCAN-D4": 4.57, "B2GP-PLYP-D3(BJ)": 4.53, "CCSD(T)": 4.41}, {"member": "e⁻ + AlCl2(NHMe) → AlCl(NHMe)⁻ + Cl", "ωB97M-V": 3.37, "PBE0-D3(BJ)": 3.34, "r²SCAN-D4": 3.48, "B2GP-PLYP-D3(BJ)": 3.41, "CCSD(T)": 3.35}, {"member": "e⁻ + PCl2(NHMe) → PCl(NHMe)⁻ + Cl", "ωB97M-V": 2.33, "PBE0-D3(BJ)": 2.37, "r²SCAN-D4": 2.38, "B2GP-PLYP-D3(BJ)": 2.28, "CCSD(T)": 2.22}, {"member": "e⁻ + AsCl2(NHMe) → AsCl(NHMe)⁻ + Cl", "ωB97M-V": 1.93, "PBE0-D3(BJ)": 2.03, "r²SCAN-D4": 2.05, "B2GP-PLYP-D3(BJ)": 1.94, "CCSD(T)": 1.88}, {"member": "e⁻ + SbCl2(NHMe) → SbCl(NHMe)⁻ + Cl", "ωB97M-V": 1.96, "PBE0-D3(BJ)": 2.05, "r²SCAN-D4": 2.11, "B2GP-PLYP-D3(BJ)": 2.0, "CCSD(T)": 1.95}], "agreement": {"margin": 0.05, "all methods": {"on_each_member's_sign": {"agree": 8, "disagree": 0}, "on_each_pair's_order": {"agree": 22, "disagree": 2, "too_close_to_tell": 4}}, "PBE0-D3(BJ) against ωB97M-V": {"on_each_member's_sign": {"agree": 8, "disagree": 0}, "on_each_pair's_order": {"agree": 25, "disagree": 1, "too_close_to_tell": 2}, "mean_difference": 0.0375, "mean_absolute_difference_as_percent_of_the_mean_size": 1.9, "mean_absolute_difference_in_changes_between_members_as_percent_of_their_mean_size": 5.5}, "r²SCAN-D4 against ωB97M-V": {"on_each_member's_sign": {"agree": 8, "disagree": 0}, "on_each_pair's_order": {"agree": 23, "disagree": 1, "too_close_to_tell": 4}, "mean_difference": 0.136, "mean_absolute_difference_as_percent_of_the_mean_size": 4.0, "mean_absolute_difference_in_changes_between_members_as_percent_of_their_mean_size": 6.4}, "B2GP-PLYP-D3(BJ) against ωB97M-V": {"on_each_member's_sign": {"agree": 8, "disagree": 0}, "on_each_pair's_order": {"agree": 24, "disagree": 1, "too_close_to_tell": 3}, "mean_difference": -0.0112, "mean_absolute_difference_as_percent_of_the_mean_size": 1.6, "mean_absolute_difference_in_changes_between_members_as_percent_of_their_mean_size": 5.6}, "CCSD(T) against ωB97M-V": {"on_each_member's_sign": {"agree": 8, "disagree": 0}, "on_each_pair's_order": {"agree": 24, "disagree": 1, "too_close_to_tell": 3}, "mean_difference": -0.116, "mean_absolute_difference_as_percent_of_the_mean_size": 3.4, "mean_absolute_difference_in_changes_between_members_as_percent_of_their_mean_size": 8.9}}}]}